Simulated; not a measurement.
{"formula": "YCuIn4", "space_group": "Cmcm", "property": "optical response and colour of a metal", "method": {"name": "r²SCAN", "program": "dft", "known_error": "In our tests on 21 metals, its reflectance near 633 nm missed the measured one by 4 percentage points in the median, but by 19 to 28 in copper, TiN and AuAl₂, and in an earlier test by 38 in VN."}, "notes": ["The spectrum is that of independent particles, without local fields or spin–orbit coupling. The free electrons' damping isn't calculated, but taken as 0.1 eV. The transitions between bands are smeared by 0.1 eV, and their lifetimes, which would smooth peaks and dips, are left out.", "A reflectance is a flat surface's at normal incidence, and the colour is that of its mirror reflection in daylight. They and ε are means over polarisations. The film is free-standing and has that mean ε, and the sunlight is AM1.5G. The sphere is far smaller than the wavelength, and a value for a range is a mean over photon energy.", "The lowest plasmon is taken as the first energy at which ε₁ rises through zero with an ε₂ under 2, or under 5 if that zero is sharp. The strongest peak of energy loss can lie far higher. Over 8 eV ε₁ often grazes zero, so the plasmon can be many eV wide, and another zero could have counted. Its energy hasn't been tested against measurement."], "values": {"unscreened_plasma_energy_of_free_electrons_eV": 4.63, "least_unscreened_plasma_energy_over_polarisations_eV": 4.35, "polarisation_of_plasmon_and_onset": "along a", "lowest_plasmon_eV": 12.06, "interband_onset_eV": null, "reflectance_percent": {"450 nm": 67, "550 nm": 67, "633 nm": 68, "650 nm": 68}, "permittivity_at_633_nm": {"ε1": -12, "ε2": 30}, "interband_ε2": {"0.5 eV": 87, "0.75 eV": 79, "1 eV": 55, "1.25 eV": 38, "1.5 eV": 40, "2 eV": 29, "3 eV": 16, "5 eV": 5.0}, "plasmonic_quality_−ε1/ε2_at_633_nm": 0.39, "colour_CIELAB": {"L*": 86, "a*": 0, "b*": 0, "C*": 0}, "sunlight_absorbed_by_an_opaque_piece_percent": 30, "daylight_through_a_10_nm_film_percent": 15, "width_of_hyperbolic_range_eV": 0.0, "absorption_of_a_small_sphere_in_water_um2_per_um3": {"400 to 700 nm": 11, "700 to 1350 nm": 3.4}, "mean_interband_ε2_from_800_to_2500_nm": 58}, "structure": {"cell": {"a": 4.385, "b": 16.758, "c": 7.35}, "sites": [["Y", "4c", 0, 0.3828, 0.25], ["Cu", "4c", 0, 0.7291, 0.25], ["In", "4a", 0, 0, 0], ["In", "4c", 0, 0.5716, 0.25], ["In", "8f", 0, 0.1845, 0.0469]], "relaxed_in": "r²SCAN", "starting_structure": "a calculated one from the Alexandria database"}, "ground_state": {"method": "r²SCAN", "program": "dft", "energy_above_hull_meV_per_atom": 60, "magnetic_order": "none"}, "notes_on_the_results": {"notes": ["The free electrons' plasma energy is 4.63 eV (4.9 along a, 4.4 along b and 4.6 along c). The plasmon is given for light polarised along a, where the crystal conducts best. With the transitions between bands, the lowest plasmon lies at 12.06 eV, where that polarisation's ε₁ rises through zero and ε₂, with the free electrons' part, is 0.25.", "For light polarised along a, the ε₂ of the transitions between bands is already over 1 at 0.3 eV, the lowest energy that is looked at, so no onset is given. A clear window, in which it stays under 1 just above the plasmon, is looked for only where the plasmon lies under 5 eV.", "At 633 nm, depending on the polarisation, it reflects 66% along a, 69% along b and 67% along c, a contrast of 3 points.", "The absorption of a small sphere of it in water has no strong, clear peak between 0.5 and 5 eV, but rises to 90 μm² per μm³ by 5 eV. The sphere's plasmon needs ε₁ near −3.5 and a small ε₂."]}, "run_times": {"this_property": ["r²SCAN single point with independent-particle optics (12 atoms, 240 k-points, 120-point k-mesh for the optics, 170 bands, k·p interpolation between the k-points): 2.2 min on 4 vCPUs (AMD EPYC)."]}}